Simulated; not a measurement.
{"formula": "RaAuO2", "space_group": "C2/m", "property": "spin–orbit splittings at the band edges", "method": {"name": "r²SCAN with spin–orbit coupling", "program": "dft", "known_error": "In our tests on 11 semiconductors with no atom heavier than tellurium, r²SCAN's split-off energies were typically 5% under the measured ones (in Carrier and Wei, arXiv:cond-mat/0403409), while its gaps are usually too narrow, and its spin splittings have had only one test against measurement (Sakano et al., arXiv:1205.3005)."}, "notes": ["The bands, and so the gap, were made self-consistent with spin–orbit coupling, with no atom moved.", "The crystal has an inversion, which with time reversal keeps every level twofold, so no band's spins are split.", "Coordinates of k are in the reciprocal axes of the conventional cell.", "The remaining notes are on the crystal's structure and ground state.", "Nearly all the compounds of Ra from which the hull is built are copies of like elements' compounds, so a missing competing phase is likelier than usual.", "In our tests on compounds of Rh, Ir, Pd, Pt or Au with oxygen or a halogen, the gap in r²SCAN was typically 30 to 50% narrower than HSE06's, which may itself be too wide."], "structure": {"cell": {"a": 7.457, "b": 10.336, "c": 3.995, "beta": 90.29}, "sites": [["Ra", "4e", 0.25, 0.25, 0], ["Au", "2c", 0, 0, 0.5], ["Au", "2d", 0, 0.5, 0.5], ["O", "4h", 0, 0.195, 0.5], ["O", "4i", 0.2523, 0, 0.706]], "relaxed_in": "r²SCAN", "starting_structure": "a guess, made by putting other elements into another crystal's structure, with its cell estimated from like compounds, by learned potentials and a fit to DFT's volumes"}, "values": {"r²SCAN_gap_without_the_coupling_eV": 1.26, "r²SCAN_gap_with_the_coupling_eV": 1.29, "valence_top_at": "zone-boundary point k = (0, 0, 0.5)", "conduction_bottom_at": "Γ", "valence_spin_splitting_meV": 0, "valence_spin_splitting_coefficient_α_eV_Å": 0, "conduction_spin_splitting_meV": 0, "conduction_spin_splitting_coefficient_α_eV_Å": 0}, "ground_state": {"method": "r²SCAN", "program": "dft", "energy_above_hull_meV_per_atom": 35, "magnetic_order": "none"}, "notes_on_the_results": {"notes": ["Without the coupling, neither edge is a threefold level that lies clear of the other bands, so no split-off energy is given."]}, "run_times": {"this_property": ["r²SCAN+SOC single point with band energies (8 atoms, 54 k-points, with a search for the band edges over many further k-points): 2.2 min on 16 vCPUs (Intel Xeon)."]}}